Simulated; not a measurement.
{"material": "amorphous Si₅₃B₄₇ at 2.150 g/cm³", "family": "covalent amorphous films", "design": {"base": "B", "second": "Si", "second_percent": 53, "third": null, "third_percent": 0, "fourth": null, "fourth_percent": 0, "packing": 91}, "nominal_atomic_percent": {"B": 47.0, "Si": 53.0}, "method": "One cell of this glass, which learned potentials quenched from the melt and DFT then relaxed. One cell's values scatter about the glass's. Springs hindered gas molecules from forming while it was hot, and where there is Si they also hinder any O from bonding to C or H. The density is an input. So fast a quench leaves far more dangling bonds than a real film has, and the composition may really crystallise or unmix. VASP then calculated the cells in r²SCAN+rVV10 at one k-point, without spin. A cell counts as relaxed if no force is over 0.15 eV/Å. A learned potential proposes how the ions follow a strain or a field, and directions in which it slides are pinned. That can leave one cell's modulus a fifth too high. The moduli are Voigt's averages, an upper bound. Neighbours are counted within 0.4 Å of the sum of their covalent radii but not across four-membered rings, and their means are over the atoms other than hydrogen. The mean bond length averages each kind of bond's median, and leaves out bonds to hydrogen. The formation energy is from the elements' crystals and molecules, whose runs had their own cutoff and k-meshes, with no correction. The electrons' responses are plain r²SCAN's. The spectrum is of independent electrons on a finer mesh, with the empty bands raised by HSE06's shift. The index is at 633 nm, from ε∞ in a finite field, with that spectrum's dispersion. A defect's absorption can pull a cell's index below √ε∞.", "check_against_measurements": {"summary": "Against measurements on deposited films, at their measured densities, this method's mean error, and its root-mean-square error in a change, were: Young's modulus 15% high and 31% (9 cases, and 4 with no value); index 31% high and 76% (10 cases, and 7 with no value); dielectric constant κ 4% low and 23% (13 cases, and 1 with no value). Over amorphous materials of all sorts, they were 1% high and 2% for 50 bond lengths, and 1% high and 13% for 53 coordination numbers. The index did no better than predicting no change. No formation energy or thermal conductivity was compared.", "properties": {"Young's modulus": {"bar": "missed, with an error in a change of 31%, against a bar of 22% and 143% for predicting no change", "least_change_taken_as_resolved": "37%"}, "dielectric constant κ": {"bar": "missed, with an error in a change of 23%, against a bar of 15% and 40% for predicting no change", "least_change_taken_as_resolved": "27%"}, "mean bond length": {"bar": "missed, with an error in a change of 2.7% among films, against a bar of 2% and 22% for predicting no change", "least_change_taken_as_resolved": "4%"}, "mean coordination number": {"bar": "missed, with an error in a change of 13% (15% among films), against a bar of 10% and 69% for predicting no change", "least_change_taken_as_resolved": "17%"}}, "failed": {"refractive index": "an error in a change of 76%, against a bar of 3.5% and 18% for predicting no change"}}, "atoms_in_the_cell": {"B": 46, "Si": 52}, "density_g_per_cm3": 2.15, "youngs_modulus_gpa": 137.459, "mean_coordination": 4.796, "mean_bond_length_angstrom": 2.067, "formation_energy_ev_per_atom": 0.292, "pressure_gpa": -5.642, "bulk_modulus_gpa": 75.369, "shear_modulus_gpa": 57.465, "hse06_gap_between_levels_at_gamma_ev": 0.587, "failures": ["It gave no response to a field. Its gap in r²SCAN is under 0.25 eV, which is too narrow for a finite field."], "structure_from_the_learned_potential": {"cubic_cell_side_angstrom": 11.478, "positions_angstrom": {"B": [[10.331, 0.88, 0.309], [6.183, 10.822, 10.134], [10.385, 2.172, 3.284], [6.815, 9.198, 9.529], [10.57, 0.419, 3.24], [3.648, 4.023, 10.187], [4.154, 0.961, 6.794], [4.993, 3.719, 1.384], [4.734, 10.538, 11.173], [8.985, 4.256, 0.971], [5.67, 7.957, 10.185], [4.765, 3.197, 11.223], [4.059, 8.235, 9.496], [2.018, 2.218, 0.46], [3.436, 9.78, 10.116], [8.385, 5.242, 2.156], [3.334, 2.436, 7.465], [10.153, 3.551, 8.999], [9.653, 1.195, 1.937], [6.114, 9.379, 11.183], [2.924, 5.965, 0.825], [3.253, 2.429, 10.763], [4.054, 5.102, 1.924], [1.84, 3.689, 10.746], [2.784, 5.386, 10.688], [9.416, 0.207, 10.523], [4.413, 8.78, 11.213], [5.575, 8.478, 8.423], [4.533, 11.033, 9.482], [1.004, 3.611, 0.917], [1.712, 1.554, 5.255], [4.201, 9.635, 8.437], [1.815, 2.755, 6.503], [1.372, 5.225, 0.193], [7.121, 4.903, 9.731], [2.164, 2.782, 2.109], [3.755, 3.469, 2.621], [3.836, 2.229, 1.104], [4.444, 5.029, 0.088], [7.206, 5.569, 8.158], [3.394, 2.198, 5.746], [0.828, 1.267, 6.669], [1.615, 1.998, 8.062], [6.275, 4.093, 8.305], [10.599, 11.217, 1.642], [5.841, 10.322, 8.447]], "Si": [[1.104, 4.729, 6.384], [11.028, 5.315, 8.285], [0.555, 7.95, 4.174], [4.003, 10.61, 3.234], [10.023, 8.777, 4.787], [4.239, 4.076, 8.249], [6.298, 6.956, 6.932], [7.049, 6.713, 1.691], [7.08, 2.325, 7.727], [6.984, 3.499, 2.039], [6.421, 10.767, 2.76], [3.072, 10.557, 7.081], [0.978, 11.055, 2.482], [10.525, 3.059, 1.396], [3.389, 1.201, 9.091], [6.926, 2.605, 4.294], [4.571, 3.403, 4.552], [3.081, 5.794, 7.031], [1.286, 11.426, 8.214], [8.815, 4.128, 10.434], [10.88, 8.722, 10.439], [6.509, 2.969, 10.109], [4.464, 0.299, 1.309], [9.577, 11.083, 4.816], [0.54, 6.515, 10.163], [0.549, 3.104, 9.327], [9.227, 3.154, 4.826], [0.959, 1.785, 3.475], [9.35, 5.353, 4.004], [3.177, 0.212, 5.104], [2.716, 6.796, 9.17], [9.516, 10.05, 0.446], [4.944, 6.631, 2.91], [4.778, 5.884, 5.302], [7.512, 0.792, 10.63], [7.603, 1.247, 1.534], [7.369, 9.103, 1.277], [9.876, 10.81, 8.786], [8.969, 6.57, 7.779], [3.505, 7.827, 1.337], [1.931, 4.867, 2.35], [1.375, 10.257, 10.265], [0.874, 0.493, 0.318], [8.588, 7.074, 5.535], [7.22, 0.239, 4.799], [0.383, 5.605, 4.184], [9.37, 2.635, 7.321], [2.178, 9.077, 2.868], [10.414, 0.581, 6.811], [8.81, 8.692, 8.976], [6.065, 0.312, 6.966], [6.094, 6.146, 10.988]]}}, "structure_relaxed_by_dft": {"cubic_cell_side_angstrom": 11.478, "positions_angstrom": {"B": [[10.326, 0.715, 0.349], [6.21, 10.831, 10.137], [10.381, 2.175, 3.331], [6.851, 9.21, 9.521], [10.537, 0.432, 3.299], [3.555, 4.088, 10.143], [4.117, 0.91, 6.765], [4.981, 3.767, 1.371], [4.756, 10.538, 11.159], [8.955, 4.203, 0.975], [5.708, 7.951, 10.177], [4.71, 3.266, 11.219], [4.107, 8.231, 9.467], [1.967, 2.205, 0.452], [3.464, 9.777, 10.082], [8.389, 5.216, 2.191], [3.32, 2.409, 7.47], [10.133, 3.495, 9.022], [9.624, 1.181, 1.976], [6.143, 9.383, 11.184], [2.893, 5.985, 0.844], [3.188, 2.477, 10.757], [4.055, 5.139, 1.944], [1.803, 3.673, 10.752], [2.689, 5.437, 10.73], [9.462, 0.196, 10.5], [4.425, 8.779, 11.197], [5.615, 8.492, 8.416], [4.555, 11.059, 9.476], [0.935, 3.613, 0.932], [1.697, 1.578, 5.236], [4.235, 9.649, 8.403], [1.797, 2.749, 6.511], [1.315, 5.18, 0.235], [7.13, 4.858, 9.718], [2.144, 2.769, 2.095], [3.727, 3.524, 2.624], [3.787, 2.295, 1.089], [4.401, 5.077, 0.106], [7.246, 5.608, 8.126], [3.414, 2.188, 5.746], [0.832, 1.264, 6.673], [1.61, 1.948, 8.081], [6.244, 4.155, 8.305], [10.57, 11.165, 1.728], [5.88, 10.343, 8.444]], "Si": [[1.072, 4.698, 6.369], [11.016, 5.271, 8.302], [0.622, 7.957, 4.268], [4.014, 10.647, 3.205], [10.06, 8.767, 4.818], [4.198, 4.103, 8.229], [6.341, 6.964, 6.836], [7.057, 6.696, 1.673], [7.055, 2.373, 7.646], [6.958, 3.526, 2.04], [6.435, 10.799, 2.738], [3.062, 10.447, 6.98], [0.965, 11.047, 2.523], [10.505, 3.103, 1.515], [3.456, 1.271, 9.122], [6.925, 2.634, 4.318], [4.564, 3.423, 4.548], [3.048, 5.808, 6.945], [1.298, 11.35, 8.136], [8.81, 4.112, 10.453], [10.948, 8.659, 10.468], [6.422, 2.948, 10.065], [4.407, 0.336, 1.265], [9.555, 11.054, 4.83], [0.573, 6.396, 10.188], [0.519, 3.025, 9.367], [9.226, 3.162, 4.854], [0.95, 1.796, 3.451], [9.381, 5.344, 4.025], [3.129, 0.197, 5.088], [2.808, 6.762, 9.086], [9.585, 9.974, 0.486], [4.937, 6.689, 2.892], [4.771, 5.919, 5.257], [7.522, 0.806, 10.676], [7.594, 1.28, 1.544], [7.394, 9.107, 1.293], [9.92, 10.828, 8.765], [9.041, 6.592, 7.805], [3.472, 7.841, 1.318], [1.969, 4.837, 2.358], [1.388, 10.242, 10.245], [0.918, 0.42, 0.363], [8.611, 7.068, 5.563], [7.202, 0.27, 4.786], [0.392, 5.61, 4.19], [9.37, 2.633, 7.317], [2.197, 9.089, 2.893], [10.434, 0.547, 6.782], [8.881, 8.713, 8.98], [6.062, 0.319, 6.944], [6.09, 6.143, 10.987]]}}, "run_times": ["melt and quenches on learned NEPs in LAMMPS, and an anneal on PET-MAD-S 1.6, 6 runs (98 to 102 atoms): 4,893 to 5,817 s each on 4 vCPUs (AMD EPYC).", "r²SCAN+rVV10 relaxation in VASP, 6 runs (98 to 102 atoms): 271 to 892 s each on 16 vCPUs (AMD EPYC, Intel Xeon).", "r²SCAN response to a field in VASP (98 atoms): 571 s on 16 vCPUs (Intel Xeon).", "r²SCAN+rVV10 force constants in VASP (98 atoms): 341 s on 16 vCPUs (Intel Xeon).", "r²SCAN+rVV10 elastic constants in VASP, 6 runs (98 to 102 atoms): 640 to 1,006 s each on 16 vCPUs (AMD EPYC, Intel Xeon).", "HSE06 levels in VASP, 4 runs (98 to 102 atoms): 50 to 81 s each on 16 vCPUs (AMD EPYC, Intel Xeon).", "r²SCAN optical spectrum in VASP, 4 runs (98 to 102 atoms): 179 to 299 s each on 16 vCPUs (AMD EPYC, Intel Xeon).", "r²SCAN response to a field in VASP, with no result, 3 runs: 26 to 53 s each on 16 vCPUs (AMD EPYC, Intel Xeon)."]}